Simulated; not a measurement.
{"formula": "Ba5Bi2O10", "space_group": "Cc", "property": "lattice thermal conductivity", "of": {"temperature_K": 600}, "method": {"name": "the phonons' Boltzmann equation with three-phonon, four-phonon and isotope scattering, and wave-like tunnelling between branches, on forces from r²SCAN", "program": "The DFT code, phono3py 4.13 and FourPhonon 1.3, with our own scripts for the force constants", "known_error": "In our tests near 300 K, some in PBEsol, crystals that were too anharmonic for this method or had imaginary modes came out at 0.3 to 4 times the measured value."}, "notes": ["The crystal is taken as perfectly ordered, and any mixing of its elements on one kind of site, as in a solid solution, would usually lower the conductivity, and greatly if their masses differ widely.", "An element's sites are numbered in the order in which the structure lists them.", "Wavevectors q are in the reciprocal axes of the conventional cell.", "The vibrations are calculated without spin–orbit coupling, which can shift them with such heavy atoms.", "The remaining notes are on the crystal's structure and ground state.", "The gap in r²SCAN is typically 20 to 30% too narrow, by our tests."], "caution": "Some of these results are doubtful; see the notes after them.", "structure": {"cell": {"a": 6.254, "b": 10.869, "c": 18.474, "beta": 88.55}, "sites": [["Ba", "4a", 0, 0.0088, 0], ["Ba", "4a", 0.0223, 0.0145, 0.7442], ["Ba", "4a", 0.0226, 0.3175, 0.8951], ["Ba", "4a", 0.0475, 0.3409, 0.3507], ["Ba", "4a", 0.505, 0.1685, 0.6235], ["Bi", "4a", 0.0241, 0.3473, 0.7042], ["Bi", "4a", 0.4951, 0.1716, 0.0416], ["O", "4a", 0.0899, 0.4811, 0.2439], ["O", "4a", 0.182, 0.2136, 0.4779], ["O", "4a", 0.2532, 0.3829, 0.6112], ["O", "4a", 0.2119, 0.2353, 0.0032], ["O", "4a", 0.2562, 0.2541, 0.7586], ["O", "4a", 0.2699, 0.1843, 0.2745], ["O", "4a", 0.3157, 0.067, 0.1256], ["O", "4a", 0.4463, 0.4184, 0.3729], ["O", "4a", 0.5182, 0.0174, 0.9781], ["O", "4a", 0.4655, 0.3077, 0.132]], "relaxed_in": "r²SCAN", "starting_structure": "a guess, made by putting other elements into another crystal's structure, and relaxing or resizing it with learned potentials"}, "values": {"conductivity_W_per_m_K": null}, "ground_state": {"method": "r²SCAN", "program": "dft", "energy_above_hull_meV_per_atom": 5, "magnetic_order": "none"}, "notes_on_the_results": {"notes": ["The conductivity isn't settled, since at 600 K the calculated widths of its phonons are on average 14.3% of their frequencies, and we trust this perturbation theory only up to 8%. The fitted force constants give no imaginary phonon.", "The solution itself came to 0.64 W/(m K), as a mean over directions. That and the figures below may be far off, and count as no values. In our tests, crystals that were too anharmonic mostly came out at 0.4 to 0.9 times their measured conductivities, but CuI at 4 times. The force constants were fitted to the forces in 142 randomly displaced supercells, with Born charges found by perturbation theory with r²SCAN.", "By direction, the solution came to 0.60 W/(m K) along a, 0.60 along b and 0.72 along c.", "The heat capacity is 2.15 MJ/(m³ K). In displacements as large as classical thermal motion's, the cubic forces are 25% of the harmonic ones. The strongest bonds set that figure, which says little of a loosely held atom. Over all the modes, most of which carry little heat, the phonons' widths are on average 14.3% of their frequencies. Four-phonon collisions make 29% of the scattering of those that carry the heat.", "Half of the heat is carried by phonons below 31 cm⁻¹, and nine tenths below 423, in a spectrum that reaches 628. Half is carried by free paths of over 3.4 nm, in modes that hold 0.55% of the heat capacity. Half is carried by phonons that are faster than 1.6 km/s, and half by those that live longer than 1.9 ps. These medians follow whichever modes still carry the heat, so more scattering can raise them.", "By frequency, in steps of 100 cm⁻¹ from zero, the shares of the heat are 76, 5, 3, 5, 5 and 5%, with 1% above 600. By branch, counted from the lowest at each wavevector, the first 6 carry 17, 22, 6, 5, 13 and 2%, and the other 96 together 35%.", "These are the 8 modes with the largest shares of the heat on this mesh of 126 wavevectors, each with its number of equivalent wavevectors, its frequency, speed and lifetime, and their joint share: branch 5 at q = (0, 0, 1/3), ×2, 28 cm⁻¹, 4.1 km/s, 4.9 ps, 7.1%; branch 2 at q = (1/7, 0, 0), ×2, 15 cm⁻¹, 1.9 km/s, 10 ps, 4.4%; branch 2 at q = (1/7, 1/3, 0), ×4, 24 cm⁻¹, 1.7 km/s, 4.1 ps, 2.8%; branch 2 at q = (1/7, 0, 1/3), ×2, 21 cm⁻¹, 1.9 km/s, 7.3 ps, 2.6%; branch 2 at q = (1/7, 0, −1/3), ×2, 21 cm⁻¹, 2.0 km/s, 7.0 ps, 2.6%; branch 1 at q = (0, 0, 1/3), ×2, 11 cm⁻¹, 1.7 km/s, 9.9 ps, 2.5%; branch 1 at q = (1/7, 0, 0), ×2, 13 cm⁻¹, 1.7 km/s, 7.3 ps, 2.5%; branch 3 at q = (1/7, 0, 0), ×2, 25 cm⁻¹, 3.0 km/s, 2.4 ps, 2.5%. The modes nearest Γ also stand for the longer waves that the mesh misses, so their shares, and those of the lowest frequencies, depend on the mesh. The four-phonon rates are sampled at random, so the lifetime and share of a mode that is scattered mostly that way can be far off.", "It would be 12% higher without four-phonon scattering, the same with one isotope of each element, and the same by relaxation times, which treat every collision as resisting the flow. Tunnelling between modes gives 75% of it, or 0.48 W/(m K), which is left out of the shares of the heat above. Our own correction for the longest sound waves, which phono3py's mesh samples poorly, gives 4% of the conductivity. In grains of 100 nm, whose walls scatter every phonon, it is 0.63 W/(m K), or 98% as much. That includes 0.48 W/(m K) of tunnelling, which was calculated again with the walls' scattering added to the modes' widths. Of the heat in those grains, tunnelling aside, half is carried below 34 cm⁻¹ and nine tenths below 436, and the lowest three branches carry 43%. With tunnelling, the conductivity within such a grain is 0.59 W/(m K) along a, 0.60 along b and 0.71 along c. Tunnelling isn't calculated again for the mean values without four-phonon scattering and with one isotope of each element, but is held at 0.48 W/(m K).", "By the fitted force constants, the lowest optical mode at Γ is 28 cm⁻¹, moving the atoms mostly along b, with 48% of its kinetic energy on Ba (16% on Ba4 and 13% on Ba2), 32% on Bi (31% on Bi1) and 20% on O; and the lowest mode of the waves that double the cell, at q = (0, 0, 1/2), is 15 cm⁻¹, with 53% of its kinetic energy on Ba (12% on Ba4 and 11% on Ba2), 32% on Bi (17% on Bi1 and 15% on Bi2) and 14% on O. Under 40 cm⁻¹ the fit can be off by tens of cm⁻¹, and can hide a weak instability. A mode can be low because its atoms are heavy, so these shares needn't show which atom is held most loosely.", "At 600 K its phonons are strongly damped. Heat then also shifts their frequencies, which is left out, and can change the value by a third or more.", "A separate calculation of its harmonic spectrum, by frozen waves, found no imaginary mode at its own wavevectors.", "The remaining notes are on the crystal's structure and ground state.", "The crystal's relaxation moved far from the starting structure."]}, "run_times": {"this_property": ["Drawing of randomly displaced supercells: 7 s on 4 vCPUs (Intel Xeon).", "r²SCAN single point, 146 runs: from 10 s (102 atoms, 3 k-points) to 2.4 min (170 atoms, 12 k-points) on 16 vCPUs, summing to 73 min.", "r²SCAN DFPT permittivity and Born charges with their ground state (34 atoms, 30 k-points, further k-points of its own for the field's response): 73 s on 16 vCPUs (AMD EPYC).", "phono3py and FourPhonon, phonon Boltzmann transport with three-phonon scattering and randomly sampled four-phonon processes, after a fit of force constants to given forces (34 atoms, 126 three-phonon q-points): 23 min on 32 vCPUs (AMD EPYC).", "Together these used 32 vCPU-hours."]}}